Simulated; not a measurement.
{"formula": "Ba2MgWO6", "space_group": "Fm-3m", "property": "the electronic and static permittivities, Born charges and optical vibrations at Γ", "method": {"name": "the dielectric response, starting from the crystal as relaxed in HSE06+D3", "program": "our DFT code", "run_in": "HSE06+D3", "as_run": ["Our DFT code calculated the response to a field and the vibrations at Γ by perturbation theory in HSE06+D3, for the relaxed crystal."], "by_quantity": ["birefringence: HSE06+D3, of the electrons alone, at long wavelengths; in size", "refractive index: HSE06+D3, of the electrons alone, at long wavelengths"], "in_general": "Perturbation theory gives the electronic permittivity and, except in most magnets, the Born charges. Where it can't take the ground state's functional, another stands in. Harmonic vibrations give the ions' part. Against measurements, r²SCAN's electronic permittivity was typically 5% off (HSE06's 2%), at worst 31% high or 66% low, and the top frequency 3%. Across 120 crystals, r²SCAN's static permittivity was typically 4% off below 20, and 21% above. Our DFT code gives the electrons' response and force constants. A repeat uses VASP. Our own scripts take slopes where runs give only forces or Berry phases, impose symmetry and sum rules, find the modes, and apply Gonze and Lee's formulas."}, "notes": ["Our DFT code calculated the response to a field and the vibrations at Γ by perturbation theory in HSE06+D3, for the relaxed crystal."], "values": {"electronic_permittivity": 4.08, "static_permittivity": 19.5, "refractive_index": 2.019, "birefringence": 0, "lowest_optical_vibration_at_Γ_in_cm⁻¹": 126, "highest_vibration_at_Γ_without_the_longitudinal_shift_in_cm⁻¹": 855, "highest_vibration_at_Γ_with_the_longitudinal_shift_in_cm⁻¹": 855}, "structure": {"cell": {"a": 8.019}, "sites": [["Ba", "8c", 0.25, 0.25, 0.25], ["Mg", "4a", 0, 0, 0], ["W", "4b", 0.5, 0.5, 0.5], ["O", "24e", 0.2614, 0, 0]], "relaxed_in": "HSE06+D3", "starting_structure": "a measured one from the Crystallography Open Database"}, "notes_on_the_results": {"notes": ["Electronic permittivity ε∞, with the ions held: 4.08. Well below the gap and above the vibrations, the mean gives a refractive index of 2.019.", "Born charges in e, as means over directions: Ba +2.81, Mg +2.83, W +6.66, O −2.52 (principal values −3.70, −1.93 and −1.93).", "Static permittivity, with the ions free and the cell held: 19.5. Of the 15.5 that the ions add to the mean, 9.12 comes from the vibration at 298 cm⁻¹ (kinetic energy 52% O, 36% Mg and 11% W) and 5.29 from that at 143 cm⁻¹ (52% Ba, 29% W and 17% O). The polar vibrations' mean frequency, weighted by what each adds and taken over inverse squares, is 205 cm⁻¹.", "Optical vibrations at Γ, without the longitudinal shift, in cm⁻¹: 126 (×3), 143* (×3), 145 (×3), 275 (×3), 298* (×3), 341* (×3), 453 (×3), 585 (×2), 619* (×3), 855. Those marked * are infrared-active. The lowest one's kinetic energy is 100% Ba, and the highest one's 100% O. With the field that a long polar wave brings, the polar vibrations reach 738 cm⁻¹ at most, so the highest frequency is still the 855 of one that isn't polar."]}, "run_times": {"this_calculation": ["Our DFT code, HSE06+D3 DFPT Γ-point phonons with their ground state (10 atoms, 4×4×4 k-mesh): 8.0 min on 16 vCPUs (AMD EPYC).", "Our DFT code, HSE06 single point (10 atoms, 3×3×3 k-mesh): 8 s on 16 vCPUs (AMD EPYC).", "Our DFT code, HSE06 DFPT permittivity and Born charges with their ground state (10 atoms, 3×3×3 k-mesh, 4×4×4 k-mesh for the field's response in a reduced basis, 3×3×3 k-mesh for the exact exchange in that response): 2.0 min on 16 vCPUs (AMD EPYC).", "Together these used 2.7 vCPU-hours."]}}